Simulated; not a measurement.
{"step": "Ni(CH3N(CH3)CH2C(CH3)O)* → Ni* + CH3N(CH3)CH2C(CH3)O*", "face": "NiAl(100)", "about": "Part of a network of reactions for the thermal atomic layer deposition of NiAl on itself. The slab was cut from the crystal at rev-vdW-DF2's lattice (a = 2.881 Å), and is 8.6 Å thick, with its lowest 57% of atoms held and Al outermost. In rev-vdW-DF2 its surface energy is 26% above that of the lowest face that was tried, (110), at chemical potentials midway between those of the film's equilibria with its two neighbouring solids. In rev-vdW-DF2's tests of this slab with Cl, CO and an adatom, a finer k-mesh than the energies' moved an energy of adsorption by up to 0.02 eV (1.4%), a wider cell (where the site was the same) by 0.007 eV (0.4%), and more held layers by 0.03 eV (1.9%), where the percentages are of those energies' mean size.", "method": "Plane-wave PAW DFT in our DFT code. rev-vdW-DF2 made the structures and vibrations, from starts that learned potentials proposed, and r²SCAN+rVV10, optB88-vdW and RPBE are single points on those structures. optB88-vdW is close kin to rev-vdW-DF2, so their agreement shows little, and RPBE has no dispersion, so it binds large fragments too weakly. A star marks what is adsorbed. Each fragment is alone in its cell on a clean face, where a film that grows is crowded and rough. Energies are electronic, with no zero-point energy unless they say so. The slab is Al48Ni36, with its lowest 48 atoms held, in a cell of 1.00 nm² by 25 Å, with a dipole correction. Its k-mesh is 2×2 shifted for structures and 3×3 shifted for energies, which are extrapolated from a Gaussian smearing of 0.2 eV. Each energy had a search for lower electronic states. rev-vdW-DF2's also tested for a magnet, and the other methods have spin only where it found one. Wavenumbers are with the slab held still, so by the reduced mass the stretch of a bond to one of its atoms is too low, by up to about half where that atom is much the lighter. Reactants and products are each at their lowest found, and apart, from runs that aren't among those timed here. Atoms count as bonded within 1.22 times the sum of their covalent radii plus 0.1 Å, and hollows of different stacking aren't told apart.", "search": "The learned potential PET-MAD began 64 scans, and refined the lowest, which it also tried at 24 other places. Another learned potential climbed from 32 copies of the lowest tops. DFT tried 3 of the lowest paths, and a lower one may exist. Moves between sites and conformers are taken to be faster than the step. One calculator jumped between all these structures, which is the likely cause of any warning on its trajectory's energy.", "known_errors": ["Against 15 barriers of small molecules on Ru, Rh, Ir and NiAl, derived from measurements (three are those of functionals that match molecular beams, one of them RPBE), the mean absolute error was 0.41 eV (46% of the mean size) in rev-vdW-DF2, 0.50 (55%) in r²SCAN+rVV10, 0.35 (39%) in optB88-vdW and 0.16 (18%) in RPBE. On average rev-vdW-DF2 put the 7 from the gas 0.56 eV (77%) too low, the 5 splittings on the surface 0.29 eV (31%) too low and the 3 recombinations 0.28 eV (22%) too high. In rev-vdW-DF2, 29 differences between them of over 0.2 eV (0.87 on average) were 58% off, and 86% had the right sign. So rev-vdW-DF2 missed our pass mark (0.2 eV and 25%, with differences under 50% off and 85% right in sign). RPBE met it. Trends between faces are barely tested. No measured case had a halogen, a precursor or a large ligand, or was on Mo or a silicide.", "In all 26 whole reactions that were checked against tabulated enthalpies (of metal halides, carbonyls and RuO₄), all four methods put the way from the gaseous precursor to the film too far uphill, by a mean 1.6 to 1.9 eV a molecule (47% to 57% of the mean size). Their spread doesn't show this error, and how it's shared among the steps is unknown.", "A random 162 steps were searched again on PET-MAD alone, about three times as hard and from another seed. In rev-vdW-DF2 its top was over 0.1 eV lower (about 14% of a typical barrier) in 24, and that much higher in 11. Only 10 of the lower ones were converged saddles that lead to the products, and those were at most 0.5 eV lower.", "As a test of the program alone, VASP made r²SCAN+rVV10 single points on the same structures for 1099 steps of smaller fragments without spin. Its barriers differed from our DFT code's by a mean 0.004 eV (0.6% of their mean size), and by at most 0.03."], "top_above_the_reactants_eV": {"r²SCAN+rVV10": 0.56, "optB88-vdW": 0.5, "RPBE": 0.65}, "reaction_energy_eV": {"rev-vdW-DF2": -0.38, "r²SCAN+rVV10": -0.29, "optB88-vdW": -0.42, "RPBE": -0.32, "range": "0.13 eV, 37% of their mean size (0.13 eV without RPBE)", "signs": "agree"}, "rates": {"about": "By transition-state theory, at kT/h over the highest in free energy of the top and the two sides, with no tunnelling, diffusion or count of equivalent paths. Where two fragments meet, a constant is per site, and is to be multiplied by both coverages. The adsorbate's atoms vibrate harmonically on a rigid slab, with imaginary modes and those under 50 cm⁻¹ raised to that, which understates the entropy of what is loosely bound.", "°C": [200, 300, 400], "forward": {"rev-vdW-DF2_zero_point_change_to_the_top_eV": -0.03, "rev-vdW-DF2_prefactor_over_the_top_at_300_°C_per_s": "1.4e+12", "log10_rate_constant_per_s": {"rev-vdW-DF2": [7.1, 8.0, 8.6], "r²SCAN+rVV10": [6.6, 7.5, 8.2], "optB88-vdW": [7.2, 8.1, 8.7], "RPBE": [5.6, 6.7, 7.5], "range": [1.6, 1.4, 1.2], "range_without_RPBE": [0.6, 0.6, 0.5]}}, "backward": {"rev-vdW-DF2_zero_point_change_to_the_top_eV": -0.03, "rev-vdW-DF2_prefactor_over_the_top_at_300_°C_per_s": "3.9e+12", "log10_rate_constant_per_s": {"rev-vdW-DF2": [3.4, 5.1, 6.2], "r²SCAN+rVV10": [3.9, 5.4, 6.5], "optB88-vdW": [3.2, 4.8, 6.0], "RPBE": [2.7, 4.4, 5.6], "range": [1.2, 1.0, 0.9], "range_without_RPBE": [0.7, 0.6, 0.5]}}}, "in_rev-vdW-DF2": {"apart": {"Ni(CH3N(CH3)CH2C(CH3)O)*": "Ni to 4 Al and 1 Ni; C to 1 Al; O to 1 Al", "Ni*": "Ni to 4 Al", "CH3N(CH3)CH2C(CH3)O*": "C to 1 Al; O to 1 Al; N to 1 Al"}, "along_the_path": {"before": {"eV_against_the_top_on_the_structures_mesh": -0.38, "parting_Ni1–C16_Å": 2.33, "bonded": "Ni to 4 Al and 1 Ni; C to 1 Al; O to 1 Al; N to 1 Al"}, "top": {"eV_against_the_top_on_the_structures_mesh": 0.0, "parting_Ni1–C16_Å": 2.54, "bonded": "Ni to 4 Al and 1 Ni; C to 1 Al; O to 1 Al; N to 1 Al"}, "after": {"eV_against_the_top_on_the_structures_mesh": -0.22, "parting_Ni1–C16_Å": 3.09, "bonded": "Ni to 4 Al and 1 Ni; C to 1 Al; O to 1 Al; N to 1 Al"}}, "at_the_top": {"bonds_to_the_slab_Å": {"Ni1–Al(s)": [2.29, 2.35, 2.36, 2.43], "Ni1–Ni(s)": [2.6], "C6–Al(s)": [2.1], "O7–Al(s)": [1.76], "N11–Al(s)": [2.28]}, "own_bonds_Å": {"C2–C6": 1.53, "C6–O7": 1.45, "C6–C8": 1.54, "C8–N11": 1.52, "N11–C12": 1.49, "N11–C16": 1.48, "Ni1–H17": 1.81}, "bader_charge_e": -3.26, "bader_charges_e": {"Ni1": -1.65, "C2": 0.02, "C6": -0.09, "O7": -1.32, "C8": 0.25, "N11": -1.06, "C12": 0.27, "C16": 0.27}, "work_function_eV": {"clean": 4.22, "with_it": 3.48}, "d_band_centre_of_the_bonded_atoms_when_clean_eV": -1.98, "largest_move_of_a_slab_atom_Å": 0.26, "wavenumbers_cm-1": "102i 73 91 133 145 161 170 201 209 215 280 286 302 322 347 395 426 467 497 563 602 817 850 872 897 942 969 1023 1065 1070 1089 1120 1153 1186 1306 1323 1331 1343 1387 1404 1407 1420 1428 1433 1437 1498 2579 2871 2894 2904 2915 2922 2977 2978 2982 3003 3022", "structure_Å": "Ni1 0.00 0.00 1.18; C2 -4.85 -3.50 2.89; H3 -5.40 -3.21 3.80; H4 -5.50 -4.20 2.34; H5 -3.94 -4.05 3.18; C6 -4.52 -2.27 2.03; O7 -5.78 -1.65 1.69; C8 -3.79 -1.28 2.95; H9 -3.43 -1.80 3.86; H10 -4.57 -0.57 3.28; N11 -2.62 -0.45 2.46; C12 -2.77 0.92 3.04; H13 -1.89 1.53 2.77; H14 -2.86 0.85 4.14; H15 -3.67 1.40 2.63; C16 -1.39 -1.04 3.03; H17 -0.49 -0.36 2.88; H18 -1.47 -1.10 4.14; H19 -1.21 -2.04 2.62; Ni(s) -0.17 0.01 -1.42; Al(s) -2.21 -0.31 0.22; Al(s) 0.38 -2.01 0.01; Al(s) -0.46 2.04 0.08; Al(s) 1.91 0.47 0.00; Al(s) -3.71 -2.76 0.16; Al(s) -6.08 -1.16 0.03"}}, "run_times": ["a search for a fragment's poses with the learned potential PET-MAD (103 atoms): 882 s on 16 vCPUs (AMD EPYC).", "a search for a step's saddles with the learned potential PET-MAD (103 atoms): 4,890 s on 16 vCPUs (AMD EPYC).", "rev-vdW-DF2 search for a saddle and its ends in our DFT code, with the learned potential PET-MAD choosing the steps, 2 runs (103 atoms): 418 to 631 s each on 16 vCPUs (AMD EPYC, Intel Xeon).", "rev-vdW-DF2 relaxation of a slab in our DFT code (84 atoms): 53 s on 16 vCPUs (Intel Xeon).", "rev-vdW-DF2 single point on a slab in our DFT code, with a search for lower electronic states, 3 runs (84 to 103 atoms): 25 to 570 s each on 16 vCPUs (AMD EPYC, Intel Xeon).", "r²SCAN+rVV10 single point on a slab in our DFT code, with a search for lower electronic states, 2 runs (84 to 103 atoms): 129 to 214 s each on 16 vCPUs (AMD EPYC, Intel Xeon).", "optB88-vdW single point on a slab in our DFT code, with a search for lower electronic states, 2 runs (84 to 103 atoms): 37 to 91 s each on 16 vCPUs (AMD EPYC, Intel Xeon).", "RPBE single point on a slab in our DFT code, with a search for lower electronic states, 2 runs (84 to 103 atoms): 37 to 58 s each on 16 vCPUs (AMD EPYC, Intel Xeon).", "searches for saddles and their ends with a learned potential, and not DFT (103 atoms): 27 s on one shared H100.", "rev-vdW-DF2 force constants of an adsorbate by finite differences in our DFT code, 4 runs (103 atoms): 349 to 617 s each on 16 vCPUs (AMD EPYC)."]}